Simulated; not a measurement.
{"formula": "CaLa4Te5", "space_group": "I4/m", "property": "orbital make-up of the electronic states", "method": {"name": "r²SCAN+rVV10, with Löwdin's projections of the states", "program": "our DFT code", "known_error": "In our tests on 61 crystals, our DFT code and VASP agreed within 0.05 eV on a centre and 1 point on a share nine times in ten, but another choice of orbitals often changes a share by 10 to 60% of itself, and typically moves a centre by 0.1 eV, or by 0.3 for an early metal's d and 0.7 for a metal's p."}, "notes": ["Our DFT code projects the states on free atoms' orbitals, made orthogonal by Löwdin's method, and our own script averages over energy, so counts and shares are approximate.", "A shell's centre is the mean energy of the middle 80% of its filled states, over all its element's atoms, and its marks are the means around their 10% and 90% points. Its count includes its share of the bonds, so a formally empty shell has one too.", "Energies are from the Fermi level, and states are counted down to −12 eV, or −17 for La 5d, Te 5s and Te 5p. A shell may have gaps between its marks, so its centre is a mean and needn't be a level. Weight in a distant band can pull a mark far out, and the centre too.", "Densities of states are of both spins, and are converged to about 5%, except beside narrow peaks and in dips. Those at the Fermi level are averaged over about 0.1 eV, so beside a steep edge they take in its tail.", "The rest of the states lies in shells that aren't named, such as most elements' outer s, or in no orbital, as between the atoms. Most metals' empty p shells aren't projected on, so their neighbours' counts and shares take in part of that weight.", "The empty d shell of Ca is projected on for the shares, and not for the counts.", "The d shells of Ca and La are wide enough to take in part of the neighbours' states, so their weight in the filled states and at the Fermi level can be too high.", "The f shell of La is empty in the free atom, so its count is mixed in from other states, and its weight in the filled states and at the Fermi level depends much on the projection.", "These states are calculated without spin–orbit coupling, which would split Te 5p."], "caution": "The crystal's structure or ground state is in some doubt; see the notes after the results.", "structure": {"cell": {"a": 10.176, "c": 6.44}, "sites": [["Ca", "2a", 0, 0, 0], ["La", "8h", 0.1962, 0.4023, 0], ["Te", "2b", 0, 0, 0.5], ["Te", "8h", 0.0993, 0.7085, 0]], "relaxed_in": "r²SCAN+rVV10", "starting_structure": "a calculated one from the Alexandria database"}, "values": {"filled_shells": {"La 5d": {"electrons_per_atom": 2.2, "centre_eV": null, "lower_mark_eV": null, "upper_mark_eV": -0.3}, "La 4f": {"electrons_per_atom": 0.2, "centre_eV": -2.09, "lower_mark_eV": -4.2, "upper_mark_eV": -0.1}, "Te 5s": {"electrons_per_atom": 1.6, "centre_eV": -12.26, "lower_mark_eV": -12.5, "upper_mark_eV": -12.0}, "Te 5p": {"electrons_per_atom": 4.5, "centre_eV": -3.97, "lower_mark_eV": -4.9, "upper_mark_eV": -3.2}}, "states_at_the_fermi_level_per_eV_per_atom": 0.55, "mean_states_per_eV_per_atom_in_ranges_from_the_fermi_level": {"−1.5 to 0 eV": 0.27, "−0.3 to 0 eV": 0.49, "0 to 0.3 eV": 0.71, "0 to 1.5 eV": 2.98}, "shares_at_the_fermi_level_percent": {"La 5d": 67, "La 4f": 15, "Te 5p": 6, "Ca 3d": 5, "the rest": 6}, "states_at_the_fermi_level_per_eV_per_atom_of_its_element": {"Ca 3d": 0.27, "La 5d": 0.93, "La 4f": 0.21, "Te 5s": 0.003, "Te 5p": 0.064}}, "ground_state": {"method": "r²SCAN+rVV10", "program": "our DFT code", "energy_above_hull_meV_per_atom": 20, "magnetic_order": "none"}, "notes_on_the_results": {"notes": ["Part of La 5d lies far down, among the s bands, which pull its lower mark down to −8.5 eV, and can pull its centre too, which comes out at −3.05 eV, so neither is given as a value.", "Within 1.5 eV of the Fermi level the density of states, per eV and atom and averaged over about 0.1 eV, is highest (11.08) at +1.45 eV. Unaveraged, it is under 0.002, as in a gap or a very light band, from about −2.57 to −1.47 eV.", "The remaining notes are on the crystal's structure and ground state.", "Another structure of this formula, one from Alexandria in space group I4/mmm, lies 6 meV per atom below the crystal."]}, "run_times": {"this_property": ["Our DFT code, r²SCAN+rVV10 single point with density of states, 2 runs (10 atoms, 7×7×7 k-mesh, 12×12×12 k-mesh for the density of states): 53 to 75 s each on 16 vCPUs (Intel Xeon).", "Of these, the runs added for the analysis of the shells (methods run: r²SCAN+rVV10) used 20 vCPU-minutes.", "Of these, the runs added for the analysis of the Fermi level (methods run: r²SCAN+rVV10) used 14 vCPU-minutes.", "A calculation may also rest on runs that weren't added for it."]}}